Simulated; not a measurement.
{"material": "amorphous Si oxynitride with 95% N", "nominal_atomic_percent": {"N": 54.68, "O": 2.88, "Si": 42.45}, "how_its_cells_were_made": "The learned potential PET-MAD-S 1.6 cooled 6 melts of about 99 atoms (starting temperature 3500 to 4100 K) at 77 to 90 K/ps, with its pressure corrected to DFT's, to 45% of their starting temperature, and then to 300 K in a few ps. VASP, in r²SCAN+rVV10 without spin, then relaxed each glass's atoms and volume at 0 K. Springs kept the hot anions from pairing. So fast a quench leaves more disorder than a real glass has, and the composition may really crystallise or unmix.", "cell": "Number 3 of 6. One cell's values scatter about the glass's.", "atoms_in_the_cell": {"N": 54, "O": 3, "Si": 42}, "structure": {"method": "A learned potential's quench, last relaxed in r²SCAN+rVV10 by our DFT code.", "cubic_cell_side_angstrom": 10.276, "positions_angstrom": {"N": [[1.56, 0.16, 7.18], [7.78, 2.65, 9.27], [7.79, 8.95, 0.79], [1.71, 4.5, 4.44], [3.97, 1.28, 6.05], [4.18, 5.42, 3.36], [7.62, 2.58, 1.92], [1.34, 1.59, 4.77], [0.55, 6.18, 9.6], [1.07, 8.99, 2.15], [6.43, 1.22, 7.27], [4.24, 3.91, 5.72], [9.41, 6.99, 1.52], [6.5, 5.13, 4.58], [0.47, 6.95, 4.17], [9.3, 4.58, 0.47], [6.74, 2.45, 4.69], [8.37, 9.93, 8.36], [4.75, 8.93, 6.46], [0.14, 8.86, 9.74], [8.29, 8.26, 3.6], [1.42, 3.65, 9.95], [5.0, 2.95, 3.09], [1.74, 0.84, 10.15], [9.84, 8.83, 6.02], [6.22, 0.3, 3.02], [3.17, 7.75, 3.3], [8.95, 1.39, 6.25], [6.73, 6.8, 6.9], [3.25, 6.51, 5.75], [2.14, 2.78, 2.15], [5.51, 7.66, 4.48], [2.53, 8.41, 10.05], [3.98, 0.47, 8.58], [7.33, 9.47, 5.64], [3.16, 5.25, 8.49], [2.32, 9.26, 5.1], [9.86, 2.01, 1.04], [5.57, 7.97, 9.36], [6.08, 5.2, 9.12], [2.39, 2.6, 7.79], [4.97, 3.01, 8.61], [1.7, 7.68, 7.56], [8.88, 0.65, 3.65], [7.32, 3.89, 6.87], [9.05, 5.95, 5.58], [8.24, 7.11, 9.2], [9.89, 2.95, 3.71], [6.3, 0.52, 9.87], [4.85, 9.11, 1.16], [1.18, 5.06, 6.92], [6.61, 6.61, 2.06], [4.4, 1.53, 1.05], [1.6, 5.92, 1.83]], "O": [[4.01, 6.54, 0.85], [4.08, 4.09, 0.63], [3.32, 0.16, 3.02]], "Si": [[9.08, 1.96, 2.56], [2.4, 0.68, 5.72], [1.77, 4.11, 8.3], [1.24, 7.67, 9.2], [8.74, 8.77, 9.61], [6.61, 6.8, 8.65], [7.9, 7.62, 2.03], [1.36, 9.5, 0.48], [1.22, 8.91, 6.51], [5.55, 3.71, 4.56], [6.45, 2.02, 3.04], [4.86, 1.4, 9.69], [7.38, 1.02, 8.72], [4.71, 0.17, 2.14], [3.87, 7.98, 5.01], [6.67, 3.72, 8.45], [3.31, 5.08, 4.82], [4.89, 0.23, 7.06], [0.85, 5.02, 0.53], [3.9, 2.78, 6.96], [4.14, 7.98, 0.12], [3.23, 6.36, 2.29], [3.88, 2.97, 1.81], [7.44, 5.43, 5.99], [1.24, 2.27, 0.69], [7.56, 9.8, 3.92], [5.83, 6.28, 3.47], [1.34, 3.01, 3.69], [0.46, 5.46, 5.28], [2.32, 9.17, 3.3], [6.23, 9.2, 0.18], [4.47, 4.61, 9.42], [7.4, 2.23, 6.2], [8.55, 3.06, 0.5], [9.31, 7.59, 4.84], [6.2, 8.18, 5.95], [9.86, 1.55, 4.8], [2.46, 6.21, 7.2], [2.32, 0.96, 8.49], [0.55, 7.2, 2.44], [9.2, 6.2, 10.26], [8.66, 9.95, 6.64]]}}, "density": {"method": "The volume that VASP's r²SCAN+rVV10 gave after the learned potential's quench.", "known_error": "It was 4% from the measured density (root mean square) in 45 oxide glasses and dense films.", "g_per_cm3": 3.04}, "thermal_conductivity": {"method": "Calculated by the harmonic theory of Allen and Feldman, in r²SCAN+rVV10 without spin, by our plane-wave PAW DFT code. That relaxed the cell's atoms again at its volume, to 0.003 eV/Å, and found its force constants by perturbation theory, at 500 eV and Γ. They were interpolated to 4×4×4 wavevectors, with the long-ranged forces of the Born charges. A mode's diffusivity sums its couplings to the others by the heat flux, and we gave that sum's delta function a Gaussian's standard deviation of 1.9 meV, which is four spacings of the lower half of the modes. The modes have Bose–Einstein statistics, and the structure is frozen at every temperature. Anharmonicity, the long free paths of sound waves, any electrons' heat and a film's interfaces are left out.", "known_error": "It usually reads low, and it failed its check on films. For about 55 bulk oxide glasses at room temperature, it gave a median 0.8 of the measured value, and 0.65 to 1.1 for eight in ten. About a quarter of those were measured as diffusivities, which we multiplied by our own heat capacities. For 19 oxide and nitride films the median was 0.8 too, but that range was 0.5 to 1.6, and it predicted the changes between one laboratory's films no better than assuming none. In–Zn and In–Ga–Zn oxides read 0.45 to 0.75, and no oxide of Hf or Zr could be checked. Other temperatures are nearly unchecked, and the cold values can be much lower still, as Si₃N₄'s was at 100 K.", "cautions": ["Some of these results are doubtful; see the notes after them."], "at_300_k_w_per_m_k": 1.52, "along_x_y_and_z_at_300_k_w_per_m_k": [1.54, 1.58, 1.45], "by_temperature_w_per_m_k": {"100 K": 0.533, "150 K": 0.882, "200 K": 1.16, "250 K": 1.37, "300 K": 1.52, "400 K": 1.74, "500 K": 1.86, "600 K": 1.95}, "notes_on_the_results": {"cautions": ["In this cell, halving or doubling the Gaussian changes the value at 300 K by 10%.", "In this cell, halving or doubling the Gaussian changes the value at 100 K by 24%."]}}, "dielectric_response": {"method": "Perturbation theory in r²SCAN+rVV10 by our DFT code, on a shifted 2×2×2 mesh, with the ions' part from the harmonic modes at Γ. One soft mode can dominate that part in a cell.", "known_error": "These weren't themselves checked against measurements. In 356 oxide cells both constants were a median 2% above those of a method in VASP, whose static constant erred by about 25% against measured oxides. That one was 1.6 to 1.8 times too high for five of nine films with much La or Zr, and only 0.4 to 0.6 of the four highest measured constants, those of Nb₂O₅, SrTa₂O₆, LaLuO₃ and a bismuth borate.", "electronic_dielectric_constant": 4.04, "static_dielectric_constant": 7.98, "mean_born_charges_e": {"N": -2.45, "O": -2.11, "Si": 3.3}}, "run_times": ["r²SCAN+rVV10 relaxation, perturbation theory with a field and Allen–Feldman sums in our DFT code (99 atoms): 437 s on 16 vCPUs (AMD EPYC)."]}